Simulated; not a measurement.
{"formula": "K3Mn2Br2Cl5", "space_group": "I4/mmm", "property": "electric field gradients and quadrupole couplings", "method": {"name": "r²SCAN+U+rVV10 (U = 1.7 eV on Mn)", "program": "dft", "known_error": "In our tests on 74 crystals, none a known magnet or with a U, 83 quadrupole couplings lay typically 10% from the measured ones, but small ones can be far off, and in four salts with nearly degenerate d orbitals Fe's Mössbauer splittings were mostly 1.6 to 3 times too large."}, "notes": ["The gradients are for atoms at rest. Vzz is the tensor's principal value of largest size. A coupling is the size of eQVzz/h, for the isotope's tabulated quadrupole moment Q (Stone, IAEA, INDC(NDS)-0833, 2021). A site's number counts its element's sites in the structure's order.", "The gradients are those of the magnetic state, whose order, uneven filling of the orbitals or slight distortion can give a site a gradient or an asymmetry that the structure's symmetry forbids. Where it makes a site's atoms differ, the largest is given. An NQR line leaves out the hyperfine field of that order, which would split it.", "The remaining notes are on the crystal's structure and ground state.", "In our tests on five chlorides and bromides, the gap in r²SCAN with a U was up to 1.5 eV too narrow.", "r²SCAN+U+rVV10 can choose the wrong magnetic order, or give one to a crystal that really has none."], "structure": {"cell": {"a": 5, "c": 26.143}, "sites": [["K", "2a", 0, 0, 0], ["K", "4e", 0, 0, 0.1773], ["Mn", "4e", 0, 0, 0.4025], ["Br", "4e", 0, 0, 0.3015], ["Cl", "2b", 0, 0, 0.5], ["Cl", "8g", 0, 0.5, 0.0934]], "relaxed_in": "r²SCAN+U+rVV10 (U = 1.7 eV on Mn)", "starting_structure": "a calculated one from the Alexandria database"}, "values": {"sites": {"K1": {"Vzz_1e21_V_per_m2": 0.22, "asymmetry": 0.0, "isotope": "39K", "quadrupole_coupling_size_MHz": 0.321, "highest_NQR_line_MHz": 0.161}, "K2": {"Vzz_1e21_V_per_m2": -0.43, "asymmetry": 0.0, "isotope": "39K", "quadrupole_coupling_size_MHz": 0.63, "highest_NQR_line_MHz": 0.315}, "Mn": {"Vzz_1e21_V_per_m2": -0.38, "asymmetry": 0.0, "isotope": "55Mn", "quadrupole_coupling_size_MHz": 3.06, "highest_NQR_line_MHz": 0.918}, "Br": {"Vzz_1e21_V_per_m2": 11.1, "asymmetry": 0.0, "isotope": "79Br", "quadrupole_coupling_size_MHz": 82.5, "highest_NQR_line_MHz": 41.2}, "Cl1": {"Vzz_1e21_V_per_m2": 9.29, "asymmetry": 0.0, "Vzz_axis": "along c (towards a neighbouring Mn)", "isotope": "35Cl", "quadrupole_coupling_size_MHz": 18.3, "highest_NQR_line_MHz": 9.17}, "Cl2": {"Vzz_1e21_V_per_m2": 8.99, "asymmetry": 0.11, "Vzz_axis": "at right angles to c (towards a neighbouring Mn)", "isotope": "35Cl", "quadrupole_coupling_size_MHz": 17.8, "highest_NQR_line_MHz": 8.89}}}, "ground_state": {"method": "r²SCAN+U+rVV10", "program": "dft", "energy_above_hull_meV_per_atom": 8, "magnetic_order": "antiferromagnetic"}, "notes_on_the_results": {"notes": ["By Löwdin's projections, Cl1's p orbital along the axis of Vzz holds 1.82 electrons, and the two across it 1.95 each on average; Cl2's p orbital along the axis of Vzz holds 1.82 electrons, and the two across it 1.95 each on average. These counts move charge from anions to cations, so they compare only between sites with like neighbours, and to about 0.03 electron. In our tests an imbalance of under 0.2 electron followed the gradient poorly."]}, "run_times": {"this_property": ["r²SCAN+U+rVV10 single point with electric field gradients (24 atoms, 64 k-points, spin-polarised): 73 s on 16 vCPUs (Intel Xeon).", "r²SCAN+U+rVV10 single point (24 atoms, 64 k-points, spin-polarised): 52 s on 16 vCPUs (Intel Xeon).", "Together these used 33 vCPU-minutes."]}}